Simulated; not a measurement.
{"formula": "PdIn4", "space_group": "P4/mmm", "property": "electric field gradients and quadrupole couplings", "method": {"name": "r²SCAN", "program": "our DFT code", "known_error": "In our tests on 74 crystals, 83 quadrupole couplings of various elements lay typically 10% from the measured ones, and within 25% four times in five, though small ones can be far off."}, "notes": ["The gradients are for atoms at rest. Vzz is the tensor's principal value of largest size. A coupling is the size of eQVzz/h, for the isotope's tabulated quadrupole moment Q (Stone, IAEA, INDC(NDS)-0833, 2021).", "Spin–orbit coupling is left out, which can move the gradients at and beside In. In our tests it moved some heavy elements' by next to nothing, and Bi's in Bi₂Se₃ by over half.", "The gradient at Pd is what is left of large parts that cancel. In our repeats of gradients over 0.3 × 10²¹ V/m² that passed our other checks, our DFT code's and VASP's sizes differed by over a quarter at 3 of 36 sites of Pd and 12 of 55 of Pt."], "caution": "Some of these results are doubtful; see the notes after them.", "structure": {"cell": {"a": 4.497, "c": 6.115}, "sites": [["Pd", "1a", 0, 0, 0], ["In", "4i", 0, 0.5, 0.2611]], "relaxed_in": "r²SCAN", "starting_structure": "a calculated one from the Alexandria database"}, "values": {"sites": {"Pd": {"Vzz_1e21_V_per_m2": 0.95, "asymmetry": 0.0, "isotope": "105Pd", "quadrupole_coupling_size_MHz": 15.1, "highest_NQR_line_MHz": 4.53}, "In": {"Vzz_1e21_V_per_m2": 11.9, "asymmetry": 0.26, "Vzz_axis": "at right angles to c", "isotope": "115In", "quadrupole_coupling_size_MHz": 222, "highest_NQR_line_MHz": 36.8}}}, "ground_state": {"method": "r²SCAN", "program": "our DFT code", "energy_above_hull_meV_per_atom": 44, "magnetic_order": "none"}, "notes_on_the_results": {"notes": ["By Löwdin's projections, In's p orbital along the axis of Vzz holds 0.55 electrons, and the two across it 0.67 each on average. These counts move charge from anions to cations, so they compare only between sites with like neighbours, and to about 0.03 electron. In our tests an imbalance of under 0.2 electron followed the gradient poorly.", "At Pd, a coarser mesh of k-points may change the gradient by up to a quarter, or by 0.04 × 10²¹ V/m² where it is small.", "The remaining notes are on the crystal's structure and ground state.", "The crystal's relaxation began in space group P4/nbm with 10 atoms in the primitive cell, and ended within 0.03 Å of the higher symmetry of space group P4/mmm."]}, "run_times": {"this_property": ["Our DFT code, r²SCAN single point with electric field gradients, 2 runs (5 atoms): 15 s (1,400 k-points) and 27 s (3,042 k-points) on 4 vCPUs (AMD EPYC).", "Our DFT code, r²SCAN single point (5 atoms, 720 k-points): 13 s on 4 vCPUs (AMD EPYC).", "Together these used 3.7 vCPU-minutes."]}}